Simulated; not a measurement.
{"formula": "Bi8Te3", "space_group": "R-3m", "property": "plasma frequency and Fermi velocity", "method": {"name": "r²SCAN+rVV10", "program": "The DFT code and BoltzTraP2 26.3.1", "known_error": "In our tests on 28 metals, its plasma frequencies missed the measured ones by 13% in the median and were mostly too high, most of all in the magnets Fe and FeSn, at 1.7 and 2.6 times the measured."}, "caution": "Some of these results are doubtful; see the notes after them.", "structure": {"cell": {"a": 4.474, "c": 66.72}, "sites": [["Bi", "6c", 0, 0, 0.0928], ["Bi", "6c", 0, 0, 0.1789], ["Bi", "6c", 0, 0, 0.363], ["Bi", "6c", 0, 0, 0.4506], ["Te", "3a", 0, 0, 0], ["Te", "6c", 0, 0, 0.2784]], "relaxed_in": "r²SCAN+rVV10", "starting_structure": "a calculated one, made by putting other elements into a structure from the Materials Project or the Crystallography Open Database and relaxing it with the learned potential PET-OMat"}, "values": {"plasma_frequency_eV": null, "rms_fermi_velocity_1e5_m_per_s": null, "resistivity_times_mean_free_path_1e-16_ohm_m2": null}, "ground_state": {"method": "r²SCAN+rVV10", "program": "dft", "energy_above_hull_meV_per_atom": 6, "magnetic_order": "none"}, "notes_on_the_results": {"notes": ["BoltzTraP2 interpolated the bands from 9800 irreducible k-points. The sums over the Fermi surface are at 300 K, without spin–orbit coupling. The plasma frequency is Drude's, unscreened. All electrons are taken to have one mean free path λ, which isn't calculated. Correlations that make electrons heavier are left out. The figures below failed a check, so they are only a guide, and aren't given as values.", "The plasma frequency is 1.28 eV in the ab plane and 0.65 along c, with a root mean square of 1.11. The root-mean-square velocity is 5.77 × 10⁵ m/s.", "The resistivity times λ is 188 × 10⁻¹⁶ Ω m² in the ab plane and 665 along c, with a harmonic mean of 247.", "These figures aren't settled: between the two densest k-meshes that were used, the lowest, the middle and the highest plasma frequency differ by 0.03, 0.08 and 0.08 eV, and their root mean square by 6%.", "The remaining notes are on the crystal's structure and ground state.", "The ground state's bands, in r²SCAN+rVV10, touch or overlap only slightly, and that functional can close a real gap."]}, "run_times": {"this_property": ["r²SCAN+rVV10 single point with band energies, 20 runs (11 atoms, 64 k-points): from 7 s (bands at 30 k-points) to 91 s (bands at 1,633 k-points) on 16 vCPUs (AMD EPYC), summing to 16 min.", "BoltzTraP2, band interpolation and Boltzmann transport, 5 runs (11 atoms): from 2 s (6 bands, 30 irreducible k-points) to 8 s (6 bands, 1,156 irreducible k-points) on 4 vCPUs (Intel Xeon), summing to 19 s.", "BoltzTraP2, band interpolation and Boltzmann transport, 2 runs (11 atoms, 6 bands): 52 s (3,813 irreducible k-points) and 6.6 min (9,800 irreducible k-points) on 32 vCPUs.", "Together these used 8.2 vCPU-hours."]}}